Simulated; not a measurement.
{"formula": "Cs3MgH5", "space_group": "I4/mcm", "property": "dielectric response", "method": {"name": "r²SCAN perturbation theory, at 0 K", "program": "dft", "known_error": "In our tests against measurements, in r²SCAN, electronic permittivities of main-group and closed-shell compounds were typically 4% too high (65 crystals), and static ones under 20 were 4% off (85, mostly measured at room temperature)."}, "notes": ["The indices and the reflectance, at normal incidence, hold well below the gap and above the vibrations, and the polarisability is by Clausius and Mossotti's relation. A single permittivity is a mean over directions, and the single index and the reflectance follow from the mean electronic permittivity. The principal indices are listed lowest first, and the birefringence is their spread.", "Tensors have x along a and y in the plane of a and b, and a Born tensor is that of the atom at its site's listed position, with a row for each direction of the field. An element's sites are numbered in the structure's order.", "The listed frequencies are harmonic, at Γ and transverse, with each degenerate set given once. Stability away from Γ wasn't calculated.", "The remaining notes are on the crystal's structure and ground state.", "The gap in r²SCAN is typically 20 to 30% too narrow, by our tests."], "values": {"static_permittivity": 8.65, "electronic_permittivity": 2.91, "ionic_permittivity": 5.75, "refractive_index": 1.7, "principal_refractive_indices": [1.702, 1.702, 1.71], "birefringence": 0.008, "reflectance_below_the_gap": 0.068, "electronic_polarisability_Å3_per_formula_unit": 20.5, "static_permittivity_tensor": [[8.57, 0, 0], [0, 8.57, 0], [0, 0, 8.82]], "electronic_permittivity_tensor": [[2.9, 0, 0], [0, 2.9, 0], [0, 0, 2.93]], "born_charges_e": [{"site": "Cs1", "mean": 1.18, "tensor": [[1.17, 0, 0], [0, 1.17, 0], [0, 0, 1.18]]}, {"site": "Cs2", "mean": 1.13, "tensor": [[1.13, 0, 0], [0, 1.13, 0], [0, 0, 1.12]]}, {"site": "Mg", "mean": 1.31, "tensor": [[1.25, 0, 0], [0, 1.25, 0], [0, 0, 1.42]]}, {"site": "H1", "mean": -1.09, "tensor": [[-1.09, 0.04, 0], [-0.04, -1.09, 0], [0, 0, -1.09]]}, {"site": "H2", "mean": -0.91, "tensor": [[-0.9, -0.05, -0.07], [-0.05, -0.9, -0.07], [-0.06, -0.06, -0.94]]}], "infrared_active_frequencies_cm-1": [41, 57, 60, 130, 143, 256, 414, 541, 559, 569, 668, 1217, 1220], "permittivity_that_each_adds": [0.42, 0.0, 0.01, 1.6, 0.82, 0.01, 0.65, 1.33, 0.43, 0.3, 0.02, 0.06, 0.1], "other_optical_frequencies_cm-1": [30, 41, 44, 48, 50, 54, 59, 72, 131, 161, 268, 281, 317, 492, 558, 559, 611, 629, 652, 662, 1208, 1227, 1326, 1330], "highest_polar_longitudinal_frequency_cm-1": 1266}, "structure": {"cell": {"a": 8.327, "c": 12.77}, "sites": [["Cs", "4a", 0, 0, 0.25], ["Cs", "8h", 0.1792, 0.6792, 0], ["Mg", "4b", 0, 0.5, 0.25], ["H", "4c", 0, 0, 0], ["H", "16l", 0.1256, 0.6256, 0.3373]], "relaxed_in": "r²SCAN", "starting_structure": "a measured one, of the deuterated compound, from the Crystallography Open Database"}, "ground_state": {"method": "r²SCAN", "program": "dft", "energy_above_hull_meV_per_atom": 0, "magnetic_order": "none"}, "notes_on_the_results": {"notes": ["Of the 5.75 that the ions add to the mean permittivity, 1.60 comes from the vibration at 130 cm⁻¹ (kinetic energy 81% Mg and 11% H), 1.33 from that at 541 cm⁻¹ (97% H) and 0.82 from that at 143 cm⁻¹ (79% Mg and 13% H). The lowest vibration that adds 0.1 or more is at 41 cm⁻¹ (100% Cs), and adds 0.42. The polar vibrations' mean frequency, weighted by what each adds and taken over inverse squares, is 120 cm⁻¹.", "The lowest optical vibration's kinetic energy is 97% Cs, and the highest one's 100% H.", "The structure's symmetry forbids piezoelectricity."]}, "run_times": {"this_property": ["r²SCAN DFPT Γ-point phonons, permittivity and Born charges with their ground state (18 atoms, 75 k-points, further k-points of its own for the field's response): 29 s on 16 vCPUs (AMD EPYC)."]}}